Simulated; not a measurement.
{"formula": "Cs2HgPu3O12", "space_group": "P-1", "property": "relaxed structure and formation energy", "method": {"name": "r²SCAN+U (U = 1 eV on Pu)", "program": "dft", "known_error": "On 18 oxides and halides of Np and Pu in our tests, each left out of the fit of its elements' energies, it missed measured formation enthalpies by 0.04 eV per atom on average, but, partly against estimated enthalpies, it put some halides 0.05 to 0.27 too low."}, "notes": ["A learned potential took the relaxation's first steps, and DFT finished it. No distortion of lower symmetry was looked for, except any that an order of spins or orbitals brings, so the crystal may be unstable against one.", "The values with spin–orbit coupling rest on a further run, with no atom moved and the spins started along c. All the others leave it out.", "The hull is built from a list of measured and predicted phases of these elements, in the same method. Most of those were relaxed by a learned potential and then loosely by DFT, which in a few left the potential's cell as it was.", "The energies of the metals with a U, and of O₂, F₂ and Cl₂, each have a shift that is fitted to measured formation enthalpies.", "The density takes Pu's mass number as 244.", "A label such as Pu1 counts that element's sites, in the structure's order.", "The formation energy is relative to bcc Cs, solid Hg, Pu's fitted energy and O₂'s fitted energy.", "Our list of phases has no other structure of this formula, so none was compared.", "The moments on plutonium are the spins alone, without the orbital moment, which opposes the spin and is usually as large or larger. The real moments on plutonium, and their order, may be quite different, or they may vanish.", "Plutonium has no stable isotope, so this crystal is radioactive.", "The formation energy isn't corrected for spin–orbit coupling.", "In our tests on NpO₂ and PuO₂, the gap in r²SCAN+U was 0.9 to 1.4 eV too narrow (against the measured gaps in McCleskey et al., J. Appl. Phys. 113, 013515, 2013).", "With spin–orbit coupling a gap in r²SCAN+U is usually too narrow, so it needn't be nearer the real one than the gap without.", "r²SCAN+U can choose the wrong magnetic order, or give one to a crystal that really has none.", "With a U, an order of the f orbitals can distort a crystal far more than it really does."], "caution": "Some of these results are doubtful; see the notes after them.", "structure": {"cell": {"a": 7.518, "b": 7.589, "c": 7.616, "alpha": 62.67, "beta": 62.89, "gamma": 63.41}, "sites": [["Cs", "2i", 0.3705, 0.392, 0.3673], ["Hg", "1a", 0, 0, 0], ["Pu", "1b", 0, 0, 0.5], ["Pu", "1c", 0, 0.5, 0], ["Pu", "1d", 0.5, 0, 0], ["O", "2i", 0.0433, 0.6701, 0.6977], ["O", "2i", 0.0811, 0.6935, 0.0518], ["O", "2i", 0.187, 0.0117, 0.5721], ["O", "2i", 0.2646, 0.8974, 0.229], ["O", "2i", 0.2938, 0.3388, 0.9301], ["O", "2i", 0.4362, 0.9708, 0.8172]], "relaxed_in": "r²SCAN+U (U = 1 eV on Pu)", "before_relaxation": {"source": "a calculated one from the Alexandria database", "space_group": "R-3m", "cell": {"a": 7.988, "c": 18.704}, "sites": [["Cs", "6c", 0, 0, 0.3815], ["Hg", "3a", 0, 0, 0], ["Pu", "9d", 0.5, 0, 0.5], ["O", "18h", 0.1274, 0.8726, 0.179], ["O", "18h", 0.1454, 0.8546, 0.9333]]}}, "values": {"formation_energy_eV_per_atom": -2.183, "energy_above_hull_meV_per_atom": 40, "band_gap_eV": 1.41, "gap_is_direct": false, "least_direct_gap_eV": 1.46, "density_g_per_cm3": 7.05, "volume_Å3_per_atom": 18.2, "magnetic_order": "ferromagnetic", "kind_of_order_is_decided_in_this_method": false, "net_moment_μB_per_formula_unit": 4.0, "band_gap_with_spin_orbit_eV": 1.19, "dimensions_of_bonding": 3, "is_polar": false, "nearest_neighbours_Å": {"Pu–O": 1.77, "Hg–O": 2.01, "Cs–O": 3.13}, "neighbours": {"Cs": "12 O at 3.13 to 3.90 Å [2 more O at 4.03 to 4.14 Å]", "Hg": "8 O (2 at 2.01 and 6 at 2.85 to 2.88 Å, the nearest two 180° apart)", "Pu1": "6 O (2 at 1.77, 2 at 2.21 and 2 at 2.27 Å, the nearest two 180° apart) [PuO₆ octahedron, uneven bonds]", "Pu2": "6 O (2 at 1.94, 2 at 2.01 and 2 at 2.06 Å) [PuO₆ octahedron]", "Pu3": "6 O (2 at 1.79, 2 at 1.99 and 2 at 2.29 Å) [PuO₆ octahedron, uneven bonds]", "O1": "2 Pu at 2.01 and 2.21 Å (139° apart) and 2 Cs at 3.38 and 3.62 Å", "O2": "1 Hg at 2.01 Å, 1 Pu at 2.06 Å and 2 Cs at 3.32 and 3.89 Å", "O3": "1 Pu at 1.77 Å, 1 Hg at 2.88 Å and 2 Cs at 3.18 and 3.41 Å", "O4": "2 Pu at 1.99 and 2.27 Å (136° apart), 1 Hg at 2.85 Å and 1 Cs at 3.28 Å", "O5": "2 Pu at 1.94 and 2.29 Å (140° apart) and 3 Cs (1 at 3.29, 1 at 3.84 and 1 at 3.90 Å)", "O6": "1 Pu at 1.79 Å, 1 Hg at 2.87 Å and 2 Cs at 3.13 and 3.50 Å"}, "shortest_distances_of_other_pairs_Å": {"Hg–Pu": 3.76, "Pu–Pu": 3.95}, "lowest_mixture_of_other_formulas": [{"formula": "CsPuO4", "space_group": "P2_1/c", "share_of_atoms": 0.667, "formation_energy_eV_per_atom": -2.352, "structure_is_by_analogy": true}, {"formula": "PuO2", "space_group": "Fm-3m", "share_of_atoms": 0.167, "formation_energy_eV_per_atom": -3.613, "structure_is_from": "the Materials Project"}, {"formula": "HgO", "space_group": "Pnma", "share_of_atoms": 0.111, "formation_energy_eV_per_atom": -0.477, "structure_is_from": "the Materials Project"}, {"formula": "O2", "share_of_atoms": 0.056}], "energy_above_that_mixture_meV_per_atom": 40}, "notes_on_the_results": {"notes": ["The crystal's relaxation moved far from the starting structure.", "The crystal's relaxation began in space group R-3m with 18 atoms in the primitive cell, and didn't keep that symmetry.", "Through its 8 O, Hg shares edges with 4 Pu, and corners with 2 Pu. Through their 6 O, Pu1 and Pu3 each share edges with 2 Hg, and corners with 4 Pu (Pu–O–Pu 136 to 140°). Through its 6 O, Pu2 shares corners with 2 Hg and 4 Pu (Pu–O–Pu 139 to 140°). That count leaves out Cs.", "The magnetic order is undecided, since the lowest states are too close to rank with confidence.", "The gap depends on the order: in r²SCAN+U and on the same k-points, another state, with opposed spins and no net moment, has a gap that is 0.06 eV wider.", "Occupations of the f shells' natural orbitals, out of 1 for each spin, with U = 1 eV on Pu: Pu1, majority 0.99, 0.97, 0.66, 0.33 × 2, 0.15, 0.12 and minority 0.58, 0.25, 0.24, 0.12, 0.11, 0.06, 0.00; Pu2, majority 0.99, 0.54, 0.52, 0.45, 0.26, 0.23, 0.21 and minority 0.40, 0.34, 0.29, 0.22, 0.20, 0.18, 0.00; Pu3, majority 0.99, 0.66, 0.54, 0.31, 0.29, 0.23, 0.17 and minority 0.60, 0.35, 0.26, 0.23, 0.18, 0.16, 0.00. These 5f orbitals are found without spin–orbit coupling, which would mix them, so the real states are combinations of them.", "The electrons with a U may settle in several states, and this is the lowest that a search found in this cell. The orbitals with a U have less symmetry than the starting structure, and the atoms were free to follow.", "The band gap is indirect, from the zone-boundary point k = (0, 0.5, 0.5) to Γ. Both edges of the gap belong to the majority spin. The least direct gap within one spin lies at the zone-boundary point k = (0.5, 0.5, 0.5). Here k is in the reciprocal axes of the conventional cell."]}, "run_times": {"relaxation_and_ground_state": ["The learned potential PET-OMat, first guess at the structure, which DFT may not use (18 atoms): 9 s on 4 vCPUs (AMD EPYC).", "r²SCAN+U single point, 9 runs (18 atoms, 3×3×3 k-mesh): from 36 s to 16 min (both of those: spin-polarised) on 4 vCPUs (Intel Xeon), summing to 46 min.", "r²SCAN+U single point, 35 runs: from 10 s (18 atoms, 3×3×3 k-mesh, spin-polarised, light settings) to 3.8 min (36 atoms, 18 k-points, spin-polarised, light settings) on 16 vCPUs, summing to 43 min.", "r²SCAN+U search for the lowest filling of the orbitals, 3 runs (18 atoms, spin-polarised, light settings): from 55 s (12 k-points) to 88 s (2×2×2 k-mesh) on 4 vCPUs (Intel Xeon), summing to 3.5 min.", "r²SCAN+U relaxation, with its SCF unconverged (18 atoms, 4×4×4 k-mesh, spin-polarised, 13 steps): 21 min on 16 vCPUs (Intel Xeon).", "r²SCAN+U relaxation (18 atoms, 4×4×4 k-mesh, spin-polarised, 33 steps): 48 min on 32 vCPUs (Intel Xeon).", "r²SCAN+U relaxation, 5 runs (18 atoms, spin-polarised): from 67 s (3×3×3 k-mesh, 2 steps) to 8.2 min (3×3×3 k-mesh, 20 steps) on 16 vCPUs (Intel Xeon), summing to 24 min.", "r²SCAN+U relaxation, unconverged (18 atoms, 3×3×3 k-mesh, spin-polarised, 30 steps): 17 min on 16 vCPUs (Intel Xeon).", "r²SCAN+U single point with band energies, 3 runs (18 atoms, spin-polarised): from 28 s (3×3×3 k-mesh, bands at 15 k-points) to 2.0 min (144 k-points, bands at 154 k-points) on 16 vCPUs (Intel Xeon), summing to 4.0 min.", "r²SCAN+U+SOC single point with band energies, 2 runs (18 atoms, 3×3×3 k-mesh): 4.3 min (bands at 15 k-points) and 17 min (with a search for the band edges over many further k-points) on 16 vCPUs (Intel Xeon).", "Together these used 64 vCPU-hours."]}}